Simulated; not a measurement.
{"formula": "Ag2MgGeO4", "space_group": "I-4", "property": "point defect", "of": {"defect": "N on O's site"}, "method": {"name": "DD-RSH-CAM supercell at one k-point, with the atoms held where r²SCAN left them after a search in PBEsol, and corrected for its size, with a higher spin's energy counted from its closed shell's by a second code", "program": "VASP 6.6.1, with our DFT code for the band gap and the permittivities, our DFT code for the energy of a higher spin against its closed shell, and pydefect 0.10.1 for the correction", "known_error": "Four deep acceptors' levels were 0.4 to 1.2 eV deeper than measured. None of those checks against measurement had a state whose energy was counted from its closed shell's by a second code, as one is here."}, "notes": ["Charges from +1 to −1 were calculated, in a supercell of 64 atoms whose images lie 10.1 Å apart. There, at one mean-value k-point, away from Γ, VASP relaxed nine defect structures with PBEsol, and then, with r²SCAN, the best at each charge that the defect held. A relaxation stops, often at its first step in the second functional, once it is predicted to gain under 4 meV more in the first or 8 meV in the second, and that gain is counted. One that runs out of steps may have up to 50 meV left. The size correction (after Kumagai and Oba) uses a static permittivity of 8.4 to 12.4 by axis.", "VASP then ran DD-RSH-CAM on four of the defect's structures and on the perfect cell, with the atoms held. Those are the states that were stable in r²SCAN or might become so, and the hybrid hasn't tested any other charge. The valence-band top is the perfect cell's highest level, moved by r²SCAN's step from its k-point to the true top, and the gap of 3.4 eV is DD-RSH-CAM's by our DFT code. DD-RSH-CAM's share of exact exchange falls from 100% at short range to 24% at long range, which is the inverse of the crystal's electronic permittivity, and is half way between at 0.3 Å.", "The remaining notes are on the crystal's structure and ground state.", "r²SCAN puts Cu's and Ag's filled d levels too high, so such a compound's gap is typically 0.8 to 1.5 eV too narrow, and can close."], "caution": "Some of these results are doubtful; see the notes after them.", "values": {"host_band_gap_eV": 3.41, "stable_charges": [1, 0, -1], "transition_levels": [{"charges": "+1/0", "above_valence_band_eV": null, "below_conduction_band_eV": null}, {"charges": "0/-1", "above_valence_band_eV": 2.73, "below_conduction_band_eV": 0.68}]}, "structure": {"cell": {"a": 5.054, "c": 8.599}, "sites": [["Ag", "2a", 0, 0, 0], ["Ag", "2c", 0, 0.5, 0.25], ["Mg", "2b", 0, 0, 0.5], ["Ge", "2d", 0, 0.5, 0.75], ["O", "8g", 0.1624, 0.2665, 0.6324]], "relaxed_in": "r²SCAN", "starting_structure": "a calculated one from the Alexandria database"}, "ground_state": {"method": "r²SCAN", "program": "our DFT code", "energy_above_hull_meV_per_atom": 42, "magnetic_order": "none"}, "notes_on_the_results": {"notes": ["As the Fermi level rises through the gap, the defect's charge goes from +1 to 0, then −1. (0/−1) lies 2.73 eV above the valence-band top and 0.68 eV below the conduction-band bottom.", "At a charge of −1, it has 1 Ge at 1.79 Å, 1 Mg at 1.98 Å and 2 Ag at 2.16 Å, where O had 1 Ge at 1.76 Å, 1 Mg at 1.95 Å and 1 Ag at 2.37 Å. At a charge of 0, with one unpaired electron and 57% of the atoms' spin on one N, it has 1 Ge at 1.82 Å, 1 Mg at 2.01 Å and 2 Ag at 2.13 Å, where O had 1 Ge at 1.76 Å, 1 Mg at 1.95 Å and 1 Ag at 2.37 Å. At a charge of +1, with two unpaired electrons and 50% of the atoms' spin on one N, it has 1 Ge at 1.87 Å, 1 Mg at 2.08 Å and 2 Ag at 2.15 Å, where O had 1 Ge at 1.76 Å, 1 Mg at 1.95 Å and 1 Ag at 2.37 Å.", "Where a closed shell's last filled and first empty orbitals lay close in energy and were at least partly localised, our DFT code relaxed it in r²SCAN both without spin and as a triplet. For the charge of +1, where they lay 0.08 eV apart, the triplet was then relaxed in VASP too, and there it lies 0.75 eV higher than the closed shell once the spread carriers have moved with the band edges (0.11 eV lower before). So the spin at +1 is unsure in r²SCAN. Our DFT code then ran DD-RSH-CAM on both spins, each held at its own structure in r²SCAN. The higher spin's energy is VASP's for the closed shell plus our DFT code's difference, and its atoms' spins are our DFT code's, by Hirshfeld's partition. In DD-RSH-CAM the triplet at +1 is 0.77 eV lower than the closed shell, and takes its place. At the closed shell's structure instead, the triplet lies 0.41 eV lower than the closed shell. No state with opposed spins and no net moment was sought.", "At a charge of +1, DD-RSH-CAM leaves a force of 2.0 eV/Å, net of any in the perfect cell, on an atom, so that state might gain up to some tenths of an eV by relaxing.", "Each charge's spin was chosen at a k-point that splits degenerate levels, and in PBEsol unless another came close there or a triplet was run as above, so a higher one may be the true one. Only the nearest neighbours are listed, so longer bonds may be left out.", "In the study in r²SCAN, the last hole at a charge of +1 is bound hardly more deeply, if at all, than one that traps itself in the perfect crystal, which gains 0.56 eV with its self-interaction avoided. So it may belong or pass to the host, and that charge may not be stable. In our tests on nine oxides of Zn, Cd or main-group metals, DD-RSH-CAM's gap was always wider than the measured one, by 0.7 eV on average. So this gap may be too wide, and levels may lie nearer one edge or both than is given.", "With two or more holes, this defect may have a lower structure than the search found, since the atoms around it can then bond or move in more ways than were tried. So the values that this is likeliest to change aren't given, and the others are for the structures that were found."]}, "run_times": {"this_property": ["Our DFT code, r²SCAN DFPT permittivity and Born charges with their ground state (8 atoms, 6×6×6 k-mesh, further k-points of its own for the field's response): 2.4 min on 4 vCPUs (Intel Xeon 6975P-C).", "Our DFT code, RPA@r²SCAN dielectric matrix at one q-point with its ground state (8 atoms, 9 k-points, 986 empty bands, 150 eV screening cutoff): 15 s on 16 vCPUs (AMD EPYC).", "Our DFT code, DD-RSH-CAM single point (8 atoms, 128 k-points): 31 s on 16 vCPUs (Intel Xeon).", "Our DFT code, DD-RSH-CAM's screened stand-in single point with band energies (8 atoms, 128 k-points, bands at 1 k-point): 42 s on 16 vCPUs (AMD EPYC).", "Our DFT code, r²SCAN single point (8 atoms, 75 k-points): 3 s on 4 vCPUs (AMD EPYC 9R05).", "Our DFT code, HSE06 single point with band energies (8 atoms, 128 k-points, bands at 1 k-point): 35 s on 16 vCPUs (Intel Xeon).", "Our DFT code, r²SCAN single point with band energies (8 atoms, 6×6×6 k-mesh, bands at 4 k-points): 6 s on 4 vCPUs (Intel Xeon 6975P-C).", "Our DFT code, r²SCAN DFPT Γ-point phonons, permittivity and Born charges with their ground state (8 atoms, 6×6×6 k-mesh, further k-points of its own for the field's response): 1.9 min on 4 vCPUs (AMD EPYC 9R45).", "pydefect, finite-size charge corrections, 20 runs: 1 to 3 s each on 4 vCPUs, summing to 47 s.", "Our DFT code, r²SCAN relaxation of a supercell's atoms, to compare its spins, 2 runs (64 atoms, 1 k-point): 2.3 min (3 steps) and 11 min (spin-polarised, 6 steps) on 4 vCPUs (Intel Xeon).", "Our DFT code, DD-RSH-CAM single point of a supercell, to compare its spins, 3 runs (64 atoms, 1 k-point): from 17 min to 20 min (both of those: spin-polarised) on 4 vCPUs (Intel Xeon), summing to 54 min.", "Its runs, timed or not, include those on the perfect crystal, and the semilocal search for the defect's structures."]}}